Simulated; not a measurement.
{"formula": "NbPd5Al", "space_group": "P4/mmm", "property": "magnetic moments under pressure", "method": {"name": "r²SCAN, from cells of slightly less and more volume with the shape and atoms relaxed, at 0 K", "program": "dft", "known_error": "In our tests of r²SCAN on three strongly magnetic metals, the net moment's fall with pressure was within 12% of the measured one in two of them, but three times too small in YFe₂, and in 29 crystals whose d ln m/d ln V was 1 or more, another meta-GGA found no magnetic order in half, and typically differed by a factor of two in the rest."}, "caution": "The crystal's structure or ground state is in some doubt; see the notes after the results.", "values": {"log_moment_slope_with_log_volume": 4.56, "hydrostatic_bulk_modulus_GPa": 177}, "structure": {"cell": {"a": 3.981, "c": 6.878}, "sites": [["Nb", "1a", 0, 0, 0], ["Pd", "1c", 0.5, 0.5, 0], ["Pd", "4i", 0, 0.5, 0.2801], ["Al", "1d", 0.5, 0.5, 0.5]], "relaxed_in": "r²SCAN", "starting_structure": "a calculated one from the Alexandria database"}, "ground_state": {"method": "r²SCAN", "program": "dft", "energy_above_hull_meV_per_atom": 57, "magnetic_order": "ferromagnetic", "kind_of_order_is_decided_in_this_method": false}, "notes_on_the_results": {"notes": ["With 2% less and more volume (steps of 0.02 in ln V), and the shape and atoms relaxed, in the same magnetic order, the pressure changes by +3.72 and −3.37 GPa, which is a bulk modulus of 177 GPa. Each 1% of volume changes a by 0.32% and c by 0.36%.", "The integral of the spin density's size, which is 0.05 μB per atom, changes by −10.93% when squeezed and by +7.30% when stretched, so d ln m/d ln V is 4.56. The net moment changes by −0.030 and +0.019 μB per formula unit.", "The remaining notes are on the crystal's structure and ground state.", "The magnetic order is undecided, since the lowest states are too close to rank with confidence. DFT often gives a metal weak moments that the real one lacks, so this one's may not be real."]}, "run_times": {"this_property": ["r²SCAN relaxation in a fixed cell, 5 runs (7 atoms, 810 k-points, spin-polarised): from 16 s (1 step) to 28 s (3 steps) on 16 vCPUs (Intel Xeon), summing to 1.9 min."]}}